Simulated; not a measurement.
{"conductor": "Ir (fcc)", "space_group": "Fm-3m (225)", "shape": "a free-standing (110) film", "atoms_in_the_bare_cut's_repeat": "Ir8", "nominal_thickness_nm_at_r²SCAN's_lattice": 1.09, "series": ["The (110) films of Ir (fcc)", "Conductors' bare films of about 1.15 nm in thickness"], "about": "The ballistic conductance counts the channels that are open along the current, with the atoms at rest. It's the most that this perfect periodic structure could pass, with ideal contacts, and isn't a resistivity: a real line conducts far less once it's longer than a mean free path, and roughness can scatter its surface's states most.", "method": "Plane-wave PAW DFT in VASP, in r²SCAN, PBEsol, RPBE and PBEsol+SOC, at 450 eV, with the datasets Ir, about 15 Å of vacuum and no dipole correction. The structure is r²SCAN's, and in PBEsol and RPBE it's scaled evenly to that method's own bulk volume, without being relaxed again. PBEsol+SOC adds spin–orbit coupling to PBEsol's converged potential, without further self-consistency. The self-consistent run, which gives the work function, has a Gaussian smearing of 0.06 eV, and k-points that span 60 Å or more. In its fixed potential we took the bands and their slopes at 1836 k-points in r²SCAN, on a mesh that is 3 times as fine near the Fermi level. Our own script then continued each level linearly across its cell of that mesh, found the chemical potential at 300 K, and averaged the number of open channels over the electrons' energies. The bulk's values are calculated likewise, along the same direction. The nominal thickness is that of a layer that holds the conductor's atoms at the bulk's mean volume for an atom. The excess energy is at 0 K, over as much of the bulk crystal as its atoms make. 1 fΩ m² is 10⁻¹⁵ Ω m², and one quantum is 77.5 µS.", "structure_found_by": "It's a flat cut through the crystal. It keeps r²SCAN's bulk lattice along its plane, in the shortest repeat. PBEsol relaxed all its atoms, both as cut and from a shaken start with no symmetry. The shaken one ended no lower, to within 5 meV, so r²SCAN then relaxed the other. Longer repeats and other packings weren't searched, so it needn't be the lowest form, and a real film might reconstruct or break up. r²SCAN's relaxation has 0.1 eV of smearing, and k-points that span 40 Å or more. With those it also tried a start with parallel moments and one with mixed signs. The cell is 0.014 eV lower with moments, so it was relaxed again with them, and the other methods start from those. Each method's final run also started from larger moments, whose state is taken, with no further relaxation, if it's over 3 meV lower. Another magnetic order may be lower still.", "tests": "Our sums gave free electrons' exact conductance within 1% in one, two and three dimensions, but they can miscount at a node or a small gap, usually upwards, unless the mesh there is very fine. Several metals' bulk conductances are within about 1% of those that a second code, our DFT code, gave by another method, and CoSi's and CuAl2's within 3%. A finer mesh moved most tested bulks' by at most about 1%. In seven films, of Cu, Ru, Mo, NiAl, MoP, CoSi and NbAs, a cutoff of 600 eV, 5 Å more vacuum, denser k-points or a finer mesh for the bands moved r²SCAN's conductance by at most 1.1%, its excess energy by 0.4% and its work function by 0.03 eV (0.7%). ", "lab_check": "The conductance hasn't been checked against measurements. The work functions missed our check, on 24 clean faces of ten elements, in films of 1.5 nm or more, against Derry, Kern and Worth's recommended values (as arXiv:1902.07811 quotes them). On average r²SCAN's were 0.28 eV (5.9%) off, PBEsol's 0.20 eV (4.2%) and RPBE's 0.41 eV (8.7%), mostly too low, where our mark was 5%. Their changes between faces were 38 to 43% off, against a mark of 35%, though about 89% had the right sign.", "doubts": ["Some of these results are doubtful; see the notes after them."], "results": {"r²SCAN": {"ballistic_conductance_along": {"[1-10]": {"in_quanta_of_2e2_over_h_per_nm_of_width": 21.6, "per_area_of_the_cross_section_per_fOhm_m2": 1.53, "the_bulk's_per_fOhm_m2": 2.01, "over_the_bulk's": 0.764, "quanta_with_the_chemical_potential_shifted_by_eV": {"-0.2": 20.5, "-0.1": 21.3, "+0.1": 23.2, "+0.2": 23.7}, "percent_in_the_up_spin": 54, "conductivity_over_the_bulk's_if_all_states_had_one_lifetime": 0.575}, "[001]": {"in_quanta_of_2e2_over_h_per_nm_of_width": 17.4, "per_area_of_the_cross_section_per_fOhm_m2": 1.24, "the_bulk's_per_fOhm_m2": 2.02, "over_the_bulk's": 0.613, "quanta_with_the_chemical_potential_shifted_by_eV": {"-0.2": 16.6, "-0.1": 16.8, "+0.1": 19.2, "+0.2": 19.2}, "percent_in_the_up_spin": 51, "conductivity_over_the_bulk's_if_all_states_had_one_lifetime": 0.375}}, "density_of_states_at_the_chemical_potential_per_eV_and_atom_of_the_conductor": 1.03, "the_bulk's_density_of_states": 0.876, "work_function_eV": 4.78, "excess_energy_eV_per_atom": 0.504, "excess_energy_per_nominal_surface_J_m2": 3.08, "moments_in_the_atoms'_spheres_muB": {"least": 0.0, "most": 0.31, "sum": 0.98}}, "PBEsol": {"lengths_scaled_by": 0.9951, "ballistic_conductance_along": {"[1-10]": {"in_quanta_of_2e2_over_h_per_nm_of_width": 23.0, "per_area_of_the_cross_section_per_fOhm_m2": 1.64, "the_bulk's_per_fOhm_m2": 2.04, "over_the_bulk's": 0.803, "quanta_with_the_chemical_potential_shifted_by_eV": {"-0.2": 19.0, "-0.1": 20.2, "+0.1": 22.9, "+0.2": 24.9}, "conductivity_over_the_bulk's_if_all_states_had_one_lifetime": 0.534}, "[001]": {"in_quanta_of_2e2_over_h_per_nm_of_width": 18.9, "per_area_of_the_cross_section_per_fOhm_m2": 1.35, "the_bulk's_per_fOhm_m2": 2.06, "over_the_bulk's": 0.657, "quanta_with_the_chemical_potential_shifted_by_eV": {"-0.2": 16.9, "-0.1": 18.1, "+0.1": 16.9, "+0.2": 19.2}, "conductivity_over_the_bulk's_if_all_states_had_one_lifetime": 0.351}}, "density_of_states_at_the_chemical_potential_per_eV_and_atom_of_the_conductor": 1.53, "the_bulk's_density_of_states": 0.895, "work_function_eV": 4.95, "excess_energy_eV_per_atom": 0.539, "excess_energy_per_nominal_surface_J_m2": 3.32, "moments_in_the_atoms'_spheres_muB": "none"}, "RPBE": {"lengths_scaled_by": 1.0091, "ballistic_conductance_along": {"[1-10]": {"in_quanta_of_2e2_over_h_per_nm_of_width": 23.0, "per_area_of_the_cross_section_per_fOhm_m2": 1.62, "the_bulk's_per_fOhm_m2": 1.99, "over_the_bulk's": 0.812, "quanta_with_the_chemical_potential_shifted_by_eV": {"-0.2": 18.8, "-0.1": 19.9, "+0.1": 22.7, "+0.2": 24.7}, "conductivity_over_the_bulk's_if_all_states_had_one_lifetime": 0.544}, "[001]": {"in_quanta_of_2e2_over_h_per_nm_of_width": 19.0, "per_area_of_the_cross_section_per_fOhm_m2": 1.34, "the_bulk's_per_fOhm_m2": 2.01, "over_the_bulk's": 0.664, "quanta_with_the_chemical_potential_shifted_by_eV": {"-0.2": 16.2, "-0.1": 17.8, "+0.1": 17.1, "+0.2": 19.4}, "conductivity_over_the_bulk's_if_all_states_had_one_lifetime": 0.362}}, "density_of_states_at_the_chemical_potential_per_eV_and_atom_of_the_conductor": 1.63, "the_bulk's_density_of_states": 0.967, "work_function_eV": 4.68, "excess_energy_eV_per_atom": 0.432, "excess_energy_per_nominal_surface_J_m2": 2.59, "moments_in_the_atoms'_spheres_muB": "none"}, "PBEsol+SOC": {"lengths_scaled_by": 0.9951, "ballistic_conductance_along": {"[1-10]": {"in_quanta_of_2e2_over_h_per_nm_of_width": 18.3, "per_area_of_the_cross_section_per_fOhm_m2": 1.31, "the_bulk's_per_fOhm_m2": 1.94, "over_the_bulk's": 0.673, "quanta_with_the_chemical_potential_shifted_by_eV": {"-0.2": 17.3, "-0.1": 18.0, "+0.1": 19.8, "+0.2": 20.4}, "conductivity_over_the_bulk's_if_all_states_had_one_lifetime": 0.456}, "[001]": {"in_quanta_of_2e2_over_h_per_nm_of_width": 14.1, "per_area_of_the_cross_section_per_fOhm_m2": 1.0, "the_bulk's_per_fOhm_m2": 1.95, "over_the_bulk's": 0.515, "quanta_with_the_chemical_potential_shifted_by_eV": {"-0.2": 13.8, "-0.1": 15.0, "+0.1": 13.5, "+0.2": 14.4}, "conductivity_over_the_bulk's_if_all_states_had_one_lifetime": 0.254}}, "density_of_states_at_the_chemical_potential_per_eV_and_atom_of_the_conductor": 1.25, "the_bulk's_density_of_states": 0.91}}, "agreement_on_the_conductance_per_area": {"[1-10]": {"range_across_methods_as_percent_of_their_mean": 22, "it_is": "below the bulk's in every method"}, "[001]": {"range_across_methods_as_percent_of_their_mean": 28, "it_is": "below the bulk's in every method"}}, "inside_the_film": {"about": "In r²SCAN. The shares of the conductance along [1-10] weigh each state by its projections on the atoms' spheres, which favour d orbitals.", "layers": 8, "spacings_of_the_top_layers_in_the_bulk_and_here_A": [[1.362, 1.158], [1.362, 1.449], [1.362, 1.366]], "percent_of_the_conductance_by_layer_from_the_top": [["Ir", 15.8], ["Ir", 13.8], ["Ir", 9.8], ["Ir", 10.7], ["Ir", 10.7], ["Ir", 9.8], ["Ir", 13.8], ["Ir", 15.8]]}, "structure_in_r²SCAN": {"repeat_A": [[2.724, 0.0, 0.0], [0.0, 3.8524, 0.0]], "currents'_directions": {"[1-10]": [1.0, 0.0, 0.0], "[001]": [0.0, 1.0, 0.0]}, "atoms_A": [["Ir", 1.362, 1.926, 7.626], ["Ir", 0.0, 0.0, 8.784], ["Ir", 1.362, 1.926, 10.233], ["Ir", 0.0, 0.0, 11.599], ["Ir", 1.362, 1.926, 12.901], ["Ir", 0.0, 0.0, 14.267], ["Ir", 1.362, 1.926, 15.716], ["Ir", 0.0, 0.0, 16.874]], "their_moments_muB": [0.36, 0.18, 0.0, 0.01, 0.01, 0.0, 0.18, 0.36]}, "notes_on_the_results": {"doubts": ["A start with moments didn't settle or gave no result, so a lower magnetic state may be missed.", "It has moments in r²SCAN, unlike the bulk in these runs. r²SCAN tends to overestimate a metal's moments, so they may be too large or spurious.", "The methods differ by over half on the largest moment, which is part of their spread."]}, "run_times": ["r²SCAN relaxation of a bulk crystal, in VASP, 2 runs (1 atoms): 13 to 29 s each on 16 vCPUs (AMD EPYC).", "r²SCAN bands of a bulk crystal, in VASP (1 atoms): 200 s on 16 vCPUs (AMD EPYC).", "PBEsol relaxation of a bulk crystal, in VASP, 2 runs (1 atoms): 6 to 26 s each on 16 vCPUs (AMD EPYC).", "PBEsol bands of a bulk crystal, in VASP (1 atoms): 95 s on 16 vCPUs (AMD EPYC).", "RPBE relaxation of a bulk crystal, in VASP, 2 runs (1 atoms): 7 to 15 s each on 16 vCPUs (AMD EPYC).", "RPBE bands of a bulk crystal, in VASP (1 atoms): 379 s on 16 vCPUs (AMD EPYC).", "PBEsol bands with spin–orbit coupling of a bulk crystal, in VASP (1 atoms): 740 s on 16 vCPUs (AMD EPYC).", "PBEsol relaxation of a film, in VASP, 2 runs (8 atoms): 112 to 293 s each on 16 vCPUs (AMD EPYC).", "r²SCAN relaxation of a film, in VASP, 2 runs (8 atoms): 339 to 953 s each on 16 vCPUs (AMD EPYC).", "r²SCAN single point of a film, in VASP, 4 runs (8 atoms): 393 to 1,521 s each on 16 vCPUs (AMD EPYC).", "r²SCAN bands of a film, in VASP (8 atoms): 13,485 s on 16 vCPUs (AMD EPYC).", "r²SCAN single point of a bulk crystal, in VASP (1 atoms): 80 s on 16 vCPUs (AMD EPYC).", "PBEsol bands of a film, in VASP (8 atoms): 3,960 s on 16 vCPUs (Intel Xeon).", "PBEsol single point of a film, in VASP (8 atoms): 307 s on 16 vCPUs (AMD EPYC).", "PBEsol single point of a bulk crystal, in VASP (1 atoms): 35 s on 16 vCPUs (Intel Xeon).", "RPBE bands of a film, in VASP (8 atoms): 5,130 s on 16 vCPUs (AMD EPYC).", "RPBE single point of a film, in VASP (8 atoms): 318 s on 16 vCPUs (AMD EPYC).", "RPBE single point of a bulk crystal, in VASP (1 atoms): 23 s on 16 vCPUs (Intel Xeon).", "PBEsol bands with spin–orbit coupling of a film, in VASP (8 atoms): 9,847 s on 16 vCPUs (Intel Xeon)."]}